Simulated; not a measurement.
{"formula": "La3Ga5SiO14", "space_group": "P3", "property": "piezoelectric response", "method": {"name": "r²SCAN, from the Berry phases and stresses of strained cells, the Born charges and the vibrations at Γ, at 0 K", "program": "dft", "known_error": "In our tests of r²SCAN on three crystals like wurtzite, d₃₃ was 2 to 20% from the measured one, and a soft crystal's coefficients, or those whose electrons' and atoms' parts largely cancel, can be much further off."}, "notes": ["The coefficients are the independent ones of one domain, in Voigt's notation, with x along a and y in the plane of a and b. e is for a held strain, and d for a free crystal. Both change sign in the inverted crystal.", "The remaining notes are on the crystal's structure and ground state.", "The gap in r²SCAN is typically 20 to 30% too narrow, by our tests."], "caution": "Some of these results are doubtful; see the notes after them.", "structure": {"cell": {"a": 8.182, "c": 5.086}, "sites": [["La", "3d", 0.329, 0.0819, 0], ["Ga", "1a", 0, 0, 0.4862], ["Ga", "1b", "1/3", "2/3", 1.0194], ["Ga", "3d", 0.098, 0.6648, 0.5038], ["Si", "1c", "2/3", "1/3", 0.5542], ["O", "1a", 0, 0, 0.8424], ["O", "1c", "2/3", "1/3", 0.2372], ["O", "3d", -0.0067, 0.7928, 0.3346], ["O", "3d", 0.121, 0.5078, 0.2707], ["O", "3d", 0.2122, 0.4378, 0.7992], ["O", "3d", 0.5137, 0.3811, 0.6917]], "relaxed_in": "r²SCAN", "starting_structure": "a calculated one from the Materials Project"}, "values": {"largest_longitudinal_e_C_per_m2": 3.51, "largest_longitudinal_d_pC_per_N": 18.3, "largest_shear_d_pC_per_N": 25.0, "size_of_hydrostatic_d_pC_per_N": null, "largest_longitudinal_g_mV_m_per_N": 77.0, "largest_thickness_coupling_k2_percent": 16.6, "largest_shear_thickness_coupling_k2_percent": 8.4, "largest_clamped_film_e31f_C_per_m2": 2.9, "largest_harvesting_figure_GPa": 22.6, "e_C_per_m2": {"e11": -0.25, "e14": -0.01, "e15": 0.25, "e22": 0.64, "e31": 3.64, "e33": 3.51}, "d_pC_per_N": {"d11": -3.4, "d14": 4.1, "d15": 9.5, "d22": 11.0, "d31": 16.6, "d33": 7.4}, "elastic_constants_GPa": {"C11": 132, "C12": 61.9, "C13": 56.5, "C33": 222, "C44": 49.4, "C14": 11.9, "C15": -6.2}}, "ground_state": {"method": "r²SCAN", "program": "dft", "energy_above_hull_meV_per_atom": 1, "magnetic_order": "none"}, "notes_on_the_results": {"notes": ["The longitudinal e is largest in size along c, at +3.51 C/m². Of that, −0.16 comes from the electrons with the atoms held, and +3.67 from the atoms' shifts, to which the vibration at 60 cm⁻¹ (70% O, 19% La and 11% Ga, by kinetic energy) gives +3.31.", "A plate's most nearly longitudinal thickness vibration has a coupling k² of up to 16.6%, with the plate's normal along (x, y, z) = (0.00, 0.79, 0.61). Along it, the static permittivity with the cell held is 26.7, and the stiffness against stretching is 141 GPa. A shear thickness vibration's k² is up to 8.4%, with the normal along (x, y, z) = (0.59, 0.81, 0.00). Its motion is along (x, y, z) = (0.74, −0.48, −0.47), with an e of 0.71 C/m² in size and a stiffness at zero field of 30.3 GPa. The static permittivity along that normal is 20.7.", "In a film that its substrate holds in the plane, the transverse coefficient e₃₁,f, which is the charge on its faces for a stretch in the plane, is up to 2.90 C/m² in size, with the film's normal along (x, y, z) = (−0.21, 0.00, 0.98). With that normal, e₃₁,f is +2.90 C/m² for a stretch along (x, y, z) = (0.68, 0.72, 0.15), against +2.34 for one across that. Of the +2.90, +0.13 comes from the electrons with the atoms held, and +2.77 from the atoms' shifts, to which the vibration at 60 cm⁻¹ (70% O, 19% La and 11% Ga, by kinetic energy) gives +2.88. The harvesting figure e₃₁,f²/ε is up to 22.6 GPa, with the normal along (x, y, z) = (0.21, 0.21, 0.96), where e₃₁,f is 2.89 C/m² in size and the film's relative permittivity is 41.8.", "In size, the largest longitudinal d is 18.3 pC/N, along (x, y, z) = (0.09, 0.88, 0.46). The largest voltage coefficient g of a plate with electrodes on its faces, which is d over the free crystal's permittivity, both along its normal, is 77.0 mV m/N, along (x, y, z) = (0.09, 0.95, 0.29). The largest shear coefficient of any cut is 25.0 pC/N in size, with the field along (x, y, z) = (0.59, 0.81, 0.05), and the shear in a plane that contains the field. The hydrostatic coefficient is too unsure to count as a result, since a small error in the forces would change it by more than a quarter. For a field along the polar axis, in whichever sense gives the larger result, the least of the three principal strain coefficients is 7.4 pC/N, so the crystal swells in every direction.", "Those oversensitive figures came out as follows: the hydrostatic coefficient 40.6 pC/N."]}, "run_times": {"this_property": ["r²SCAN DFPT Γ-point phonons, permittivity and Born charges with their ground state (23 atoms, 36 k-points, further k-points of its own for the field's response): 56 s on 16 vCPUs (AMD EPYC).", "r²SCAN single point with Berry-phase polarisation, 3 runs (23 atoms, 45 k-points): 37 to 67 s each on 4 vCPUs (Intel Xeon), summing to 2.8 min.", "r²SCAN single point with Berry-phase polarisation, 2 runs (23 atoms, 45 k-points): 17 to 27 s each on 16 vCPUs (Intel Xeon).", "Together these used 38 vCPU-minutes."]}}